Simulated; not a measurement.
{"formula": "Ti5RhSb2", "space_group": "I4/mcm", "property": "surface energy and work function", "of": {"face": "(1 1 0)", "termination": "half a plane of Ti2Sb2, with 2 Ti at 1.60 Å beneath it as cut"}, "method": {"name": "r²SCAN on a slab", "program": "dft", "known_error": "In our r²SCAN tests on four faces of Fe and Ni, work functions were 0.25 to 1.0 eV too low, and Fe's mean surface energy matched measurement; other magnets' are untested."}, "notes": ["The slab was started in the crystal's magnetic order, and no other was tried at the face.", "The surface stress is rough: in our test on one face of a metal, it went from 0.8 to 1.9 N/m with the mesh and the thickness.", "The moments are sizes, for each element's outermost atoms, however deep those lie. Each is within a sphere whose radius is about 0.4 of its atom's shortest bond, so a change in that bond at the face changes the value by that alone.", "The cut leaves half of one plane on each side, and a face that ends in a whole plane can have very different values.", "The cut breaks 25.8 Ti–Sb (2.74 to 3.08 Å) and 25.8 Ti–Ti (3.20 to 3.38 Å) bonds per nm², for the two new faces together.", "The slab is bare and stoichiometric. A learned potential (PET-OMat) chose its cut and starting positions, from which r²SCAN relaxed it. A reconstruction may have been missed, and no other thickness was tried.", "The values leave out spin–orbit coupling."], "caution": "The crystal's structure or ground state is in some doubt; see the notes after the results.", "structure": {"cell": {"a": 10.449, "c": 5.241}, "sites": [["Ti", "4b", 0, 0.5, 0.25], ["Ti", "16k", 0.0731, 0.2104, 0], ["Rh", "4a", 0, 0, 0.25], ["Sb", "8h", 0.1632, 0.6632, 0]], "relaxed_in": "r²SCAN", "starting_structure": "a calculated one from the Materials Project", "slab": {"atoms": 64, "thickness_A": 14.8, "surface_cell": {"a": 5.24, "b": 14.78, "gamma": 90.0}}}, "values": {"surface_energy_J_per_m2": 1.27, "work_function_eV": 4.12, "tensile_surface_stress_averaged_over_directions_N_per_m": 1.5, "outer_atoms_move_out_from_slab_middle_A": {"Ti": -0.26, "Sb": 0.07}, "moment_within_spheres_of_topmost_atoms_μB": {"Ti": 0.33}, "their_moment_within_spheres_in_the_crystal_μB": {"Ti": 0.47}}, "ground_state": {"method": "r²SCAN", "program": "dft", "energy_above_hull_meV_per_atom": 49, "magnetic_order": "antiferromagnetic"}, "notes_on_the_results": {"notes": ["Another cut of this face gives 1.44 J/m², as the mean of its two sides.", "The remaining notes are on the crystal's structure and ground state.", "DFT often gives a metal weak moments that the real one lacks, so this one's may not be real."]}, "run_times": {"this_property": ["The learned potential PET-OMat, first guess at the structure, which DFT may not use (32 atoms): 9 s on 4 vCPUs (AMD EPYC).", "The learned potential PET-OMat, screening and relaxations of candidate slabs, 3 runs (at most 96 atoms): from 95 s (1 face) to 2.8 min (7 faces) on 16 vCPUs (AMD EPYC), summing to 6.1 min.", "r²SCAN relaxation in a fixed cell, 4 runs (spin-polarised, cell with vacuum): from 2.4 min (32 atoms, 28 k-points, 6 steps) to 19 min (96 atoms, 16 k-points, 8 steps) on 16 vCPUs (AMD EPYC), summing to 33 min.", "r²SCAN relaxation in a fixed cell (96 atoms, 16 k-points, spin-polarised, cell with vacuum, 8 steps): 15 min on 32 vCPUs (AMD EPYC).", "r²SCAN single point, 8 runs (spin-polarised): from 2.2 min (32 atoms, 66 k-points, cell with vacuum) to 17 min (96 atoms, 30 k-points, cell with vacuum) on 16 vCPUs (AMD EPYC), summing to 58 min.", "Together these used 34 vCPU-hours.", "These runs were for 5 cuts of its faces together."]}}